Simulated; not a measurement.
{"formula": "K2CaCoF6", "space_group": "P2/m", "property": "relaxed structure and formation energy", "method": {"name": "r²SCAN+U (U = 2.3 eV on Co)", "program": "dft", "known_error": "On oxides and halides with a U in our tests, it missed measured formation enthalpies by 0.03 eV per atom and volumes by 1% on average. Its competing phases and elements may have used any of our builds. Put on one zero, their energies agreed within 0.13 meV per atom in nine of ten, but about one magnetic run in fifty ended in another state."}, "notes": ["A learned potential took the relaxation's first steps, and DFT finished it. No distortion of lower symmetry was looked for, except any that an order of spins or orbitals brings, so the crystal may be unstable against one.", "The hull is built from a list of measured and predicted phases of these elements, in the same method. Most of those were relaxed by a learned potential and then loosely by DFT, which in a few left the potential's cell as it was.", "The energies of the metals with a U, and of O₂, F₂ and Cl₂, each have a shift that is fitted to measured formation enthalpies.", "In our tests on fluorides of Cr and Co, the method favoured the metal's higher valence by about 0.2 eV per metal atom, which bears on the energy above the hull.", "A label such as K1 counts that element's sites, in the structure's order.", "The formation energy is relative to bcc K, fcc Ca, Co's fitted energy and F₂'s fitted energy.", "Our list of phases has no other structure of this formula, so none was compared.", "Its gap is called direct or indirect in the zone of the magnetic cell, which is twice as large as the crystal's primitive cell and folds its bands.", "In our tests on five chlorides and bromides, the gap in r²SCAN with a U was up to 1.5 eV too narrow. We have tested no fluoride, whose gap may be several eV too narrow.", "r²SCAN+U can choose the wrong magnetic order, or give one to a crystal that really has none.", "With a U, an order of the d orbitals can distort a crystal far more than it really does."], "caution": "Some of these results are doubtful; see the notes after them.", "values": {"formation_energy_eV_per_atom": -3.188, "energy_above_hull_meV_per_atom": 32, "band_gap_eV": 3.99, "gap_is_direct": false, "least_direct_gap_eV": 4.01, "density_g_per_cm3": 3.17, "volume_Å3_per_atom": 15.25, "magnetic_order": "antiferromagnetic", "kind_of_order_is_decided_in_this_method": true, "net_moment_μB_per_formula_unit": 0.0, "dimensions_of_bonding": 3, "is_polar": false, "nearest_neighbours_Å": {"Co–F": 2.01, "Ca–F": 2.14, "K–F": 2.98}, "neighbours": {"K1 and K2": "12 F at 2.98 to 3.02 Å [KF₁₂ cuboctahedron]", "Ca": "6 F (2 at 2.14 and 4 at 2.21 Å) [CaF₆ octahedron]", "Co": "6 F (4 at 2.01 and 2 at 2.14 Å) [CoF₆ octahedron]", "F1": "2 Ca at 2.14 Å (180° apart) and 4 K at 2.98 Å", "F2": "2 Co at 2.14 Å (180° apart) and 4 K at 2.98 Å", "F3": "1 Co at 2.01 Å, 1 Ca at 2.21 Å and 4 K (1 at 2.99, 1 at 3.00 and 2 at 3.02 Å)"}, "shortest_distances_of_other_pairs_Å": {"K–Ca": 3.67, "K–Co": 3.67}, "lowest_mixture_of_other_formulas": [{"formula": "K2CoF4", "space_group": "I4/mmm", "share_of_atoms": 0.7, "formation_energy_eV_per_atom": -2.774, "structure_is_from": "the Materials Project"}, {"formula": "CaF2", "space_group": "Fm-3m", "share_of_atoms": 0.3, "formation_energy_eV_per_atom": -4.259, "structure_is_from": "the Materials Project"}], "energy_above_that_mixture_meV_per_atom": 32}, "structure": {"cell": {"a": 4.29, "b": 5.966, "c": 5.959, "beta": 90.07}, "sites": [["K", "1a", 0, 0, 0], ["K", "1f", 0, 0.5, 0.5], ["Ca", "1e", 0.5, 0.5, 0], ["Co", "1g", 0.5, 0, 0.5], ["F", "1b", 0, 0.5, 0], ["F", "1c", 0, 0, 0.5], ["F", "4o", 0.4957, 0.2389, 0.738]], "relaxed_in": "r²SCAN+U (U = 2.3 eV on Co)", "before_relaxation": {"source": "a calculated one, made by putting other elements into a structure from the Materials Project or the Crystallography Open Database and relaxing it with the learned potential PET-OMat", "space_group": "P4/mmm", "cell": {"a": 6.052, "c": 4.334}, "sites": [["K", "2e", 0, 0.5, 0.5], ["Ca", "1a", 0, 0, 0], ["Co", "1c", 0.5, 0.5, 0], ["F", "1b", 0, 0, 0.5], ["F", "1d", 0.5, 0.5, 0.5], ["F", "4j", 0.2618, 0.2618, 0]]}}, "notes_on_the_results": {"notes": ["The crystal's structure is within 0.1 Å of space group P4/mmm.", "The crystal's relaxation began in space group P4/mmm with 10 atoms in the primitive cell, and didn't keep that symmetry.", "Through its 6 F, Ca shares corners with 2 Ca (Ca–F–Ca 180°) and 4 Co. Through its 6 F, Co shares corners with 4 Ca and 2 Co (Co–F–Co 180°). That count leaves out K.", "Occupations of the d shells' natural orbitals, out of 1 for each spin, with U = 2.3 eV on Co: Co, majority 1.00 × 4, 0.99 and minority 1.00 × 2, 0.09, 0.08, 0.03.", "The electrons with a U may settle in several states, and this is the lowest that a search found in this cell. The orbitals with a U have less symmetry than the starting structure, and the atoms were free to follow."]}, "run_times": {"relaxation_and_ground_state": ["r²SCAN+U single point (10 atoms, 54 k-points, spin-polarised): 24 s on 4 vCPUs (Intel Xeon).", "r²SCAN+U search for the lowest filling of the orbitals, 3 runs (spin-polarised, light settings): from 17 s (20 atoms, 8 k-points) to 82 s (10 atoms, 16 k-points) on 4 vCPUs (Intel Xeon), summing to 2.6 min.", "r²SCAN+U single point, 18 runs: from 7 s (10 atoms, 48 k-points, light settings) to 29 s (20 atoms, 24 k-points, spin-polarised, light settings) on 4 vCPUs (Intel Xeon), summing to 5.3 min.", "r²SCAN+U relaxation (10 atoms, 54 k-points, spin-polarised, 4 steps): 25 s on 4 vCPUs (Intel Xeon).", "r²SCAN+U relaxation, 5 runs (spin-polarised): from 11 s (10 atoms, 54 k-points, 4 steps) to 32 s (20 atoms, 150 k-points, 4 steps) on 16 vCPUs (Intel Xeon), summing to 88 s.", "r²SCAN+U single point with band energies, 2 runs (20 atoms, 150 k-points, spin-polarised): 33 s (bands at 23 k-points) and 37 s (bands at 78 k-points) on 16 vCPUs (Intel Xeon).", "Together these used 77 vCPU-minutes."]}}